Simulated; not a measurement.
{"series": "Capture at the levels of Co_C in diamond", "what_changes": "the charge", "about": "These values are gathered from the members' own records, and the series may have further members that aren't given here. A pair of members is compared in the methods that have both. The methods disagree on it if two put it in opposite orders, each by more than any stated margin, and it's otherwise too close to tell if one is within that margin. Signs are counted likewise. A percentage is null where the mean size is within the margin. Agreement between methods doesn't show that they're right.", "quantities": [{"quantity": "the level above the valence band, in eV", "methods_and_checks": ["DFT, in supercells of 120 to 224 sites, with the screened hybrid HSE06, r²SCAN with 1/ε∞ of exact exchange (DD-r²SCAN), the middle-range hybrid HISS and plain r²SCAN. Each has its own band edges and its own curves, along the line between the two charges' minima. A small v is a vacancy. HSE06's levels passed their lab check, missing 55 measured ones, mostly in Si, Ge and GaN, by 0.13 eV on average (10% of the gap), while HISS's and r²SCAN's failed it. HSE06's differences within a host missed by 0.14 eV, nearly their own mean size, its only three in oxides were about 0.4 eV too shallow, and no gate oxide or silicon nitride was checked."], "members": [{"member": "(+1/0)", "HSE06": 1.87, "DD-r²SCAN": 1.99, "HISS": 2.05, "r²SCAN": 1.61}, {"member": "(0/-1)", "note": "Its own record has further notes.", "HSE06": 3.26, "DD-r²SCAN": 3.38, "HISS": 3.5, "r²SCAN": 2.96}, {"member": "(-1/-2)", "HSE06": 4.51, "DD-r²SCAN": 4.6, "HISS": 4.81, "r²SCAN": 4.15}], "agreement": {"margin": 0.03, "all methods": {"on_each_member's_sign": {"agree": 3, "disagree": 0}, "on_each_pair's_order": {"agree": 3, "disagree": 0}}, "DD-r²SCAN against HSE06": {"on_each_member's_sign": {"agree": 3, "disagree": 0}, "on_each_pair's_order": {"agree": 3, "disagree": 0}, "mean_difference": 0.11, "mean_absolute_difference_as_percent_of_the_mean_size": 3.4, "mean_absolute_difference_in_changes_between_members_as_percent_of_their_mean_size": 1.1}, "HISS against HSE06": {"on_each_member's_sign": {"agree": 3, "disagree": 0}, "on_each_pair's_order": {"agree": 3, "disagree": 0}, "mean_difference": 0.24, "mean_absolute_difference_as_percent_of_the_mean_size": 7.5, "mean_absolute_difference_in_changes_between_members_as_percent_of_their_mean_size": 4.5}, "r²SCAN against HSE06": {"on_each_member's_sign": {"agree": 3, "disagree": 0}, "on_each_pair's_order": {"agree": 3, "disagree": 0}, "mean_difference": -0.307, "mean_absolute_difference_as_percent_of_the_mean_size": 9.5, "mean_absolute_difference_in_changes_between_members_as_percent_of_their_mean_size": 3.8}}}, {"quantity": "the mean of the two charges' relaxation energies, in eV", "methods_and_checks": ["DFT, in supercells of 120 to 224 sites, with the screened hybrid HSE06, r²SCAN with 1/ε∞ of exact exchange (DD-r²SCAN), the middle-range hybrid HISS and plain r²SCAN. Each has its own band edges and its own curves, along the line between the two charges' minima. A small v is a vacancy. These missed their lab check: 20 in HSE06, mostly in GaN, were too large by 0.17 eV on average (53% of their mean), as an offset and not a factor, though changes within a host were good to 28%."], "members": [{"member": "(+1/0)", "HSE06": 0.26, "DD-r²SCAN": 0.27, "HISS": 0.28, "r²SCAN": 0.24}, {"member": "(0/-1)", "note": "Its own record has further notes.", "HSE06": 0.23, "DD-r²SCAN": 0.24, "HISS": 0.25, "r²SCAN": 0.2}, {"member": "(-1/-2)", "HSE06": 0.23, "DD-r²SCAN": 0.22, "HISS": 0.25, "r²SCAN": 0.18}], "agreement": {"margin": 0.03, "all methods": {"on_each_member's_sign": {"agree": 3, "disagree": 0}, "on_each_pair's_order": {"agree": 0, "disagree": 0, "too_close_to_tell": 3}}, "DD-r²SCAN against HSE06": {"on_each_member's_sign": {"agree": 3, "disagree": 0}, "on_each_pair's_order": {"agree": 0, "disagree": 0, "too_close_to_tell": 3}, "mean_difference": 0.00333, "mean_absolute_difference_as_percent_of_the_mean_size": 4.2, "mean_absolute_difference_in_changes_between_members_as_percent_of_their_mean_size": null}, "HISS against HSE06": {"on_each_member's_sign": {"agree": 3, "disagree": 0}, "on_each_pair's_order": {"agree": 0, "disagree": 0, "too_close_to_tell": 3}, "mean_difference": 0.02, "mean_absolute_difference_as_percent_of_the_mean_size": 8.3, "mean_absolute_difference_in_changes_between_members_as_percent_of_their_mean_size": null}, "r²SCAN against HSE06": {"on_each_member's_sign": {"agree": 3, "disagree": 0}, "on_each_pair's_order": {"agree": 0, "disagree": 0, "too_close_to_tell": 3}, "mean_difference": -0.0333, "mean_absolute_difference_as_percent_of_the_mean_size": 13.9, "mean_absolute_difference_in_changes_between_members_as_percent_of_their_mean_size": null}}}]}